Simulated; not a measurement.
{"formula": "Mn3(PO4)2", "space_group": "P2_1/c", "property": "surface energy and band edges", "of": {"face": "(1 0 -2)", "termination": "O, with MnO at 0.13 Å beneath it as cut"}, "method": {"name": "r²SCAN+U (U = 1.7 eV on Mn) on a slab, with HSE06 for the band edges that are marked so", "program": "dft", "known_error": "Magnets with a gap are untested, and on ten faces of other crystals ionisation energies were on average 0.8 eV too low in r²SCAN and 0.4 eV off in HSE06, and up to 1.7 and 1.1 too low. No slab in those tests had a U."}, "notes": ["The slab was started in the crystal's magnetic order, and no other was tried at the face.", "The band edges are the crystal's own, and leave out the face's states in the gap.", "The moments are sizes, for each element's outermost atoms, however deep those lie. Each is within a sphere whose radius is about 0.4 of its atom's shortest bond, so a change in that bond at the face changes the value by that alone.", "The cut parts a slightly buckled plane of atoms, and a face that ends in the whole plane can have very different values.", "The cut breaks 16.6 Mn–O (2.12 to 2.23 Å) bonds per nm², for the two new faces together.", "With a U, the d or f electrons at a face may have several states, and no other was sought.", "The slab is bare and stoichiometric. A learned potential (PET-OMat) chose its cut and starting positions, from which r²SCAN+U relaxed it, with its middle held. A reconstruction may have been missed.", "The remaining notes are on the crystal's structure and ground state.", "In our tests on oxides of divalent Mn or Ni, the gap in r²SCAN with a U was mostly too narrow, by up to 1.8 eV.", "r²SCAN+U can choose the wrong magnetic order, or give one to a crystal that really has none."], "caution": "The crystal's structure or ground state is in some doubt; see the notes after the results.", "values": {"surface_energy_J_per_m2": 0.77, "ionisation_energy_eV": 6.55, "electron_affinity_eV": 3.0, "ionisation_energy_hse06_eV": 7.24, "electron_affinity_hse06_eV": 2.62, "gap_at_face_eV": 3.35, "filled_surface_states_above_valence_top_eV": 0.19, "tensile_surface_stress_averaged_over_directions_N_per_m": 1.8, "outer_atoms_move_out_from_slab_middle_A": {"O": -0.28}, "moment_within_spheres_of_topmost_atoms_μB": {"Mn": 4.15}, "their_moment_within_spheres_in_the_crystal_μB": {"Mn": 4.2}}, "structure": {"cell": {"a": 5.254, "b": 6.685, "c": 9.979, "beta": 116.33}, "sites": [["Mn", "2a", 0, 0, 0], ["Mn", "4e", 0.2848, 0.1574, 0.3732], ["P", "4e", 0.3438, 0.6665, 0.3067], ["O", "4e", 0.1319, 0.7089, 0.1434], ["O", "4e", 0.2371, 0.0151, 0.8626], ["O", "4e", 0.3573, 0.1281, 0.1829], ["O", "4e", 0.3679, 0.6562, 0.9108]], "relaxed_in": "r²SCAN+U (U = 1.7 eV on Mn)", "starting_structure": "a measured one from the Crystallography Open Database", "slab": {"atoms": 130, "thickness_A": 21.7, "surface_cell": {"a": 6.69, "b": 10.82, "gamma": 90.0}}}, "ground_state": {"method": "r²SCAN+U", "program": "dft", "energy_above_hull_meV_per_atom": 0, "magnetic_order": "ferrimagnetic", "kind_of_order_is_decided_in_this_method": false}, "notes_on_the_results": {"notes": ["The remaining notes are on the crystal's structure and ground state.", "The magnetic order is undecided, since the lowest states are too close to rank with confidence.", "The gap depends on the order: in r²SCAN+U and on the same k-points, another state, with opposed spins and no net moment, has a gap that is 0.24 eV wider."]}, "run_times": {"this_property": ["The learned potential PET-OMat, first guess at the structure, which DFT may not use (26 atoms): 17 s on 4 vCPUs (AMD EPYC).", "The learned potential PET-OMat, screening and relaxations of candidate slabs, 5 runs: from 8 s (at most 96 atoms) to 7.5 min (at most 96 atoms, 11 faces) on 16 vCPUs (AMD EPYC), summing to 20 min.", "r²SCAN+U relaxation in a fixed cell, 6 runs (spin-polarised, cell with vacuum): from 61 s (52 atoms, 8 k-points, 5 steps) to 5.4 min (208 atoms, 3 k-points, 7 steps) on 16 vCPUs (AMD EPYC), summing to 17 min.", "r²SCAN+U single point, 12 runs (spin-polarised): from 13 s (26 atoms, 36 k-points) to 4.2 min (208 atoms, 6 k-points, cell with vacuum) on 16 vCPUs (AMD EPYC), summing to 14 min.", "r²SCAN+U single point with band energies, 4 runs (spin-polarised): from 9 s (26 atoms, 30 k-points, bands at 1 k-point) to 11 min (208 atoms, 6 k-points, bands at 10 k-points, cell with vacuum) on 16 vCPUs (AMD EPYC), summing to 18 min.", "r²SCAN+U single point with band energies (26 atoms, 24 k-points, bands at 1 k-point, spin-polarised): 28 s on 4 vCPUs (AMD EPYC).", "HSE06 single point with band energies (26 atoms, 24 k-points, bands at 1 k-point, spin-polarised): 55 s on 16 vCPUs (AMD EPYC).", "HSE06 single point (52 atoms, 6 k-points, spin-polarised, cell with vacuum): 51 min on 16 vCPUs (AMD EPYC).", "HSE06 single point, 2 runs (spin-polarised, cell with vacuum): 57 min (78 atoms, 4 k-points) and 70 min (130 atoms, 2 k-points) on 32 vCPUs (AMD EPYC).", "Together these used 100 vCPU-hours.", "These runs were for 3 cuts of its faces together."]}}